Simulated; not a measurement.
{"formula": "Ag3(NO3)2(N3)", "space_group": "Cmc2_1", "property": "elastic stiffness", "method": {"name": "r²SCAN, from the stresses under strains of about 1% with the atoms relaxed, at 0 K", "program": "dft", "known_error": "In our tests of r²SCAN on semiconductors and insulators without moments, the bulk modulus was typically 6% from the measured one (167 crystals), and the shear modulus 4%, mostly too high (57)."}, "notes": ["The constants are the independent ones, in Voigt's notation, with x along a and y in the plane of a and b.", "The first three moduli are a polycrystal's, as Hill's means of Reuss's and Voigt's bounds, and they give the sound speeds and the Debye temperature. The hydrostatic bulk modulus is a single crystal's, in the limit of zero pressure. The minimum conductivity is Cahill's estimate of what vibrations alone would carry in the same solid fully disordered, at high temperature, and isn't the crystal's.", "An elastically stable crystal can still have unstable vibrations.", "The remaining notes are on the crystal's structure and ground state.", "r²SCAN makes azides too stable beside N₂. So an azide can seem stable though the real one would release energy by giving off N₂.", "r²SCAN puts Cu's and Ag's filled d levels too high, so such a compound's gap is typically 0.8 to 1.5 eV too narrow, and can close."], "caution": "Some of these results are doubtful; see the notes after them.", "values": {"bulk_modulus_GPa": 37.0, "shear_modulus_GPa": 7.8, "young_modulus_GPa": 21.9, "poisson_ratio": 0.4, "elastically_stable": true, "elastic_constants_GPa": {"C11": 71.5, "C12": 25.4, "C13": 39.0, "C22": 33.2, "C23": 36.4, "C33": 76.8, "C44": 13.5, "C55": 3.8, "C66": 3.6}, "density_g_per_cm3": 4.53, "hydrostatic_bulk_modulus_GPa": 31.4, "bulk_modulus_bounds_GPa": [31.4, 42.6], "shear_modulus_bounds_GPa": [6.0, 9.6], "universal_anisotropy_index": 3.3, "bulk_over_shear_modulus": 4.74, "young_moduli_along_x_y_z_GPa": [48.7, 15.0, 34.5], "linear_compressibilities_along_x_y_z_per_TPa": [5.42, 30.6, -4.25], "longitudinal_sound_speed_km_per_s": 3.23, "transverse_sound_speed_km_per_s": 1.31, "mean_sound_speed_km_per_s": 1.48, "debye_temperature_K": 189, "minimum_lattice_thermal_conductivity_W_per_m_K": 0.6}, "structure": {"cell": {"a": 13.205, "b": 5.857, "c": 9.278}, "sites": [["Ag", "4a", 0, 0.0774, 0], ["Ag", "8b", 0.1374, 0.4087, 0.4387], ["N", "4a", 0, 0.2939, 0.5876], ["N", "4a", 0, 0.3234, 0.713], ["N", "4a", 0, 0.3585, 0.8378], ["N", "8b", 0.1979, 0.1288, 0.1697], ["O", "8b", 0.1122, 0.1676, 0.2238], ["O", "8b", 0.2016, 0.0614, 0.0399], ["O", "8b", 0.2235, 0.3416, 0.7399]], "relaxed_in": "r²SCAN", "starting_structure": "a measured one from the Crystallography Open Database"}, "ground_state": {"method": "r²SCAN", "program": "dft", "energy_above_hull_meV_per_atom": 168, "magnetic_order": "none"}, "notes_on_the_results": {"notes": ["The crystal is so anisotropic that its polycrystal's moduli are only a rough guide."]}, "run_times": {"this_property": ["r²SCAN relaxation in a fixed cell for the elastic constants, 7 runs (28 atoms, 72 k-points): from 34 s (5 steps) to 60 s (7 steps) on 16 vCPUs (AMD EPYC), summing to 6.1 min."]}}